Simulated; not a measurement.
{"formula": "Ru2Ge3", "space_group": "P-4c2", "property": "phonon spectrum", "method": {"name": "harmonic phonons by finite displacements in r²SCAN", "program": "Our DFT code for the forces and phonopy 4.13 for the interpolation, with our own scripts for the force constants and sums", "known_error": "In our tests of r²SCAN, 11 of 136 crystals with a measured structure had an imaginary mode, and in 7 crystals whose lowest mode was at 20i to 73i cm⁻¹, VASP's lay within 9 cm⁻¹ of it."}, "notes": ["The force constants are from frozen waves at 6 distinct wavevectors, on a superlattice that is at least 11 Å across.", "The LO–TO splitting is from Born charges and ε∞ found by perturbation theory in our DFT code with r²SCAN.", "The optical frequencies at Γ are without the shift of the longitudinal modes.", "The zone's boundary is listed only where a wave doubles the cell.", "The dispersion's lines are in the reciprocal axes of the conventional cell, and run from Γ up to the wave that doubles the primitive cell. A point with * is interpolated, which is least sure for the lowest branches, and can make a real mode imaginary. At ζ = 0 the longitudinal modes have their shift for that direction.", "A negative frequency is an imaginary one.", "The remaining notes are on the crystal's structure and ground state.", "A real form can lie above another if it is made at high pressure or temperature. DFT can also misrank two forms, as r²SCAN puts rutile above anatase, and hcp Co above bcc.", "In an intermetallic compound, boride, carbide or silicide of a transition metal, the gap in r²SCAN can be too wide as well as too narrow."], "caution": "Some of these results are doubtful; see the notes after them.", "structure": {"cell": {"a": 5.736, "c": 9.278}, "sites": [["Ru", "2a", 0, 0, 0.25], ["Ru", "2d", 0.5, 0.5, 0], ["Ru", "4i", 0, 0.5, 0.1233], ["Ge", "4e", 0.3265, 0.3265, 0.25], ["Ge", "8j", 0.1517, 0.2823, 0.9143]], "relaxed_in": "r²SCAN", "starting_structure": "a calculated one from the Materials Project"}, "values": {"has_imaginary_modes": true, "most_imaginary_frequency_cm-1": -17, "most_imaginary_at": "Γ", "highest_frequency_cm-1": 351, "optical_frequencies_at_gamma_cm-1": [-17, 52, 52, 76, 76, 89, 96, 118, 118, 127, 127, 128, 137, 137, 141, 149, 151, 153, 153, 166, 169, 169, 171, 173, 178, 179, 179, 181, 182, 182, 188, 195, 200, 209, 210, 210, 220, 226, 236, 237, 237, 245, 245, 256, 256, 279, 279, 285, 286, 303, 310, 313, 313, 316, 322, 322, 323], "highest_longitudinal_frequency_at_gamma_cm-1": 351, "frequencies_at_zone_boundary_cm-1": {"X": [14, 57, 58, 70, 80, 85, 93, 95, 99, 107, 111, 113, 126, 128, 136, 139, 143, 145, 148, 154, 156, 157, 162, 163, 165, 167, 171, 172, 176, 185, 188, 188, 188, 194, 200, 200, 209, 221, 222, 223, 230, 231, 233, 240, 241, 246, 246, 259, 283, 283, 292, 294, 300, 306, 308, 312, 314, 318, 327, 336], "M": [35, 44, 45, 45, 91, 91, 94, 112, 112, 114, 114, 119, 125, 129, 134, 134, 144, 144, 148, 154, 158, 166, 166, 167, 168, 170, 171, 171, 180, 180, 181, 196, 197, 197, 197, 199, 208, 222, 223, 225, 232, 232, 236, 236, 248, 253, 253, 270, 289, 289, 294, 294, 295, 296, 301, 305, 311, 312, 322, 322], "R": [36, 36, 62, 62, 80, 80, 98, 98, 107, 107, 119, 119, 122, 122, 129, 129, 140, 140, 154, 154, 158, 158, 161, 161, 168, 168, 172, 172, 187, 187, 188, 188, 199, 199, 204, 204, 216, 216, 216, 216, 226, 226, 229, 229, 240, 240, 251, 251, 291, 291, 296, 296, 303, 303, 309, 309, 317, 317, 326, 326], "A": [40, 40, 48, 48, 89, 89, 101, 101, 123, 123, 124, 124, 128, 128, 138, 138, 141, 141, 141, 141, 155, 155, 163, 163, 171, 171, 171, 171, 177, 177, 177, 177, 203, 203, 207, 207, 215, 215, 222, 222, 229, 229, 241, 241, 255, 255, 261, 261, 289, 289, 292, 292, 293, 293, 306, 306, 311, 311, 322, 322], "Z": [43, 43, 54, 54, 73, 73, 86, 86, 89, 89, 115, 115, 127, 127, 137, 137, 138, 138, 140, 140, 153, 153, 153, 153, 165, 165, 174, 174, 180, 180, 180, 180, 201, 201, 207, 207, 208, 208, 215, 215, 226, 226, 238, 238, 246, 246, 256, 256, 288, 288, 289, 289, 303, 303, 305, 305, 325, 325, 342, 342]}, "dispersion_cm-1": {"(ζ, 0, 0)": {"ζ = 0": [-17, 0, 0, 0, 52, 53, 76, 89, 96, 96, 118, 118, 127, 128, 128, 137, 141, 142, 149, 151, 153, 155, 166, 169, 171, 173, 175, 178, 179, 180, 181, 182, 188, 188, 195, 199, 209, 210, 210, 220, 226, 236, 237, 239, 245, 253, 256, 268, 279, 279, 285, 286, 303, 310, 313, 316, 321, 322, 323, 343], "ζ = 1/4*": [29, 33, 50, 53, 64, 77, 81, 83, 92, 103, 115, 126, 127, 128, 129, 132, 140, 142, 142, 151, 159, 160, 161, 168, 171, 171, 172, 173, 174, 177, 186, 187, 188, 197, 201, 208, 210, 212, 221, 221, 223, 227, 236, 239, 242, 246, 253, 264, 279, 281, 290, 290, 305, 307, 313, 314, 316, 321, 321, 341], "ζ = 1/2": [14, 57, 58, 70, 80, 85, 93, 95, 99, 107, 111, 113, 126, 128, 136, 139, 143, 145, 148, 154, 156, 157, 162, 163, 165, 167, 171, 172, 176, 185, 188, 188, 188, 194, 200, 200, 209, 221, 222, 223, 230, 231, 233, 240, 241, 246, 246, 259, 283, 283, 292, 294, 300, 306, 308, 312, 314, 318, 327, 336]}, "(ζ, ζ, 0)": {"ζ = 0": [-17, 0, 0, 0, 52, 53, 76, 89, 96, 96, 118, 118, 127, 128, 128, 137, 141, 142, 149, 151, 153, 155, 166, 169, 171, 173, 175, 178, 179, 180, 181, 182, 188, 188, 195, 199, 209, 210, 210, 220, 226, 236, 237, 239, 245, 253, 256, 268, 279, 279, 285, 286, 303, 310, 313, 316, 321, 322, 323, 343], "ζ = 1/4*": [36, 38, 49, 61, 74, 76, 83, 96, 102, 114, 118, 126, 129, 132, 133, 134, 136, 143, 145, 149, 152, 157, 159, 165, 165, 165, 174, 174, 176, 181, 183, 189, 190, 206, 208, 208, 212, 215, 218, 220, 224, 232, 234, 239, 242, 247, 248, 263, 281, 284, 289, 298, 302, 305, 308, 314, 314, 318, 322, 332], "ζ = 1/2": [35, 44, 45, 45, 91, 91, 94, 112, 112, 114, 114, 119, 125, 129, 134, 134, 144, 144, 148, 154, 158, 166, 166, 167, 168, 170, 171, 171, 180, 180, 181, 196, 197, 197, 197, 199, 208, 222, 223, 225, 232, 232, 236, 236, 248, 253, 253, 270, 289, 289, 294, 294, 295, 296, 301, 305, 311, 312, 322, 322]}, "(0, 0, ζ)": {"ζ = 0": [0, 0, 0, 52, 52, 76, 76, 89, 96, 98, 118, 118, 127, 127, 128, 137, 137, 141, 149, 151, 153, 153, 166, 169, 169, 173, 175, 178, 179, 179, 182, 182, 183, 188, 195, 199, 209, 210, 210, 220, 226, 237, 237, 237, 245, 245, 256, 256, 279, 279, 286, 296, 303, 313, 313, 316, 322, 322, 323, 351], "ζ = 1/4*": [29, 29, 46, 53, 53, 77, 77, 83, 102, 105, 105, 105, 127, 134, 134, 139, 139, 139, 141, 153, 153, 155, 157, 160, 160, 173, 174, 175, 178, 180, 180, 182, 192, 192, 201, 202, 209, 209, 216, 218, 229, 232, 232, 240, 245, 245, 256, 256, 283, 283, 286, 293, 303, 308, 309, 309, 324, 324, 332, 349], "ζ = 1/2": [43, 43, 54, 54, 73, 73, 86, 86, 89, 89, 115, 115, 127, 127, 137, 137, 138, 138, 140, 140, 153, 153, 153, 153, 165, 165, 174, 174, 180, 180, 180, 180, 201, 201, 207, 207, 208, 208, 215, 215, 226, 226, 238, 238, 246, 246, 256, 256, 288, 288, 289, 289, 303, 303, 305, 305, 325, 325, 342, 342]}}, "density_of_states": {"bin_width_cm-1": 20, "percent_of_modes": [0, 2, 3, 4, 4, 6, 8, 10, 12, 7, 9, 8, 6, 1, 7, 9, 4, 0], "percent_imaginary": "<0.1"}, "mean_frequency_cm-1": null, "zero_point_energy_meV_per_atom": null, "vibrational_entropy_J_per_K_mol_atoms": null, "isochoric_heat_capacity_J_per_K_mol_atoms": null}, "ground_state": {"method": "r²SCAN", "program": "our DFT code", "energy_above_hull_meV_per_atom": 6, "magnetic_order": "none"}, "notes_on_the_results": {"notes": ["There are imaginary modes at 1 of the 6 wavevectors that were calculated. The lowest calculated mode is 17i cm⁻¹ at Γ. It has 78% of its kinetic energy on Ge and 22% on Ru. Ge moves furthest. So the crystal would probably distort at 0 K, unless zero-point motion prevents it. Heat can make such a structure stable, which harmonic phonons can't show.", "The sums over the modes don't count as values, since they need every mode to be real. With every imaginary mode taken as a real one of the same size, the sums over the zone give a mean frequency of 190 cm⁻¹, a zero-point energy of 35.3 meV per atom, and at 298 K an entropy of 30.9 and a heat capacity of 23.0 J/(K·mol of atoms). The lowest gap in the spectrum runs from 270 to 278 cm⁻¹.", "The remaining notes are on the crystal's structure and ground state.", "The crystal lies 6 meV per atom above another structure of this formula, one from the Materials Project in space group Pbcn."]}, "run_times": {"this_property": ["Our DFT code, r²SCAN single point (20 atoms, 256 k-points): 71 s on 4 vCPUs (AMD EPYC).", "Our DFT code, r²SCAN single point, 74 runs: from 59 s (20 atoms, 256 k-points) to 9.2 min (40 atoms, 128 k-points) on 16 vCPUs, summing to 3.2 h.", "Our DFT code, r²SCAN DFPT permittivity and Born charges with their ground state (20 atoms, 128 k-points, further k-points of its own for the field's response): 6.4 min on 16 vCPUs (Intel Xeon).", "phonopy, phonon spectrum and thermal properties from given force constants (20 atoms): 7 s on 4 vCPUs (Intel Xeon).", "phonopy, phonon density of states from given force constants (20 atoms): 2 s on 4 vCPUs (Intel Xeon).", "phonopy, phonon dispersion from given force constants (20 atoms): 2 s on 4 vCPUs (Intel Xeon).", "Together these used 53 vCPU-hours."]}}